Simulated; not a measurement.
{"material": "Sn(100) on ZnWO₄(010) (wolframite structure)", "family": "metal films on oxides and halides", "design": {"metal": "Sn(100)", "substrate": "ZnWO4(010)"}, "interface": "Sn(100) on ZnWO₄(010) (wolframite structure)", "metal_structure": "β-tin", "model": "A clean film on a clean face, at 0 K. It is strained to a common cell with at least six of its atoms to a layer, and never to a smaller one or a multiple of that, even where the two lattices match, so it usually meets the face at many different sites. The work of adhesion is the work to part them, or twice the metal's surface energy if that is less. The contact angle follows from it by the Young–Dupré equation.", "method": "r²SCAN+rVV10 with PAW at 450 eV, in the DFT code. The learned potential PET-MAD searched for the face's reconstruction and the film's placing, and DFT relaxed the lowest that it found, with the ceramic's lower half held and the film's outer layers rigid. There is no dipole correction. Each material's crystal and surface energy, and an insulator's band edges, were calculated once beforehand, and aren't among this design's timed runs.", "check_against_measurements": {"summary": "The work of adhesion was compared with published wetting, mostly read at second hand (Harding 1970, Ogino 1973, Li 1992, Gladkikh 2015, and others). Nearly all is of liquid drops, whose works were divided by 0.78, the median ratio of the liquids' measured tensions to the calculated surface energies. On 46 pairs, changes were 0.73 J/m² off, against 0.84 for predicting none, but changes of substrate alone were no better than predicting none, and Fe, Co and Ni on silica came out about 1 J/m² too low. So the least change is supported only for a change of metal. A single contact angle, fitted to all pairs, does better, at 0.60. Pairs that reacted in the laboratory were left out, though some are allowed here, such as Ti on MgO. The angle was not scored, and the height and the barrier are unchecked. Three pairs that were found later, on Y₂O₃ and BaTiO₃, were missed by 0.4 to 0.6 J/m², and leave those figures nearly as they are. Only 16 of the listed crystals were compared, so the rest are unchecked, as are films of Sb, Bi and compounds.", "properties": {"work of adhesion": {"bar": "missed, with an error in a change of 0.73 J/m² where at most 0.45 was allowed, and 73% of signs right where 80% were needed", "least_change_taken_as_resolved": "0.8 J/m²"}}, "failed": {"a work of adhesion's change between two substrates": "an error in a change of 0.68 J/m², against a bar of 0.45 and 0.60 for predicting no change"}}, "warnings": ["A barrier below about 1 eV may be no barrier at all, since r²SCAN's Fermi level stops near its own conduction edge, which lies up to 0.8 eV below HSE06's.", "There is no Hubbard U, and no spin unless the metal is a magnet, so electrons that pass to the oxide's cations are poorly described."], "work_of_adhesion_J_per_m2": 0.46, "work_to_part_J_per_m2": 0.46, "work_to_part_before_sides_relax_J_per_m2": 0.54, "work_to_part_by_PET_MAD_J_per_m2": 0.16, "contact_angle_degrees": 103, "metal_surface_energy_J_per_m2": 0.59, "ceramic_surface_energy_mean_of_both_faces_J_per_m2": 0.68, "first_layer_above_highest_ceramic_atom_angstrom": 2.73, "first_layer_to_nearest_ceramic_atom": {"Sn–O": {"least_angstrom": 2.64, "mean_angstrom": 3.13}, "Sn–Zn": {"least_angstrom": 2.85, "mean_angstrom": 3.75}, "Sn–W": {"least_angstrom": 3.98, "mean_angstrom": 4.34}}, "in_the_top_angstrom_of_a_cell_of_the_bare_face": "2 O and 1 Zn", "area_angstrom2": 91.3, "film_principal_strains": [0.0113, -0.0246], "angle_as_laid_between_film_shortest_in_plane_bond_and_face_shortest_repeat_degrees": 4.6, "k_mesh": [4, 2, 1], "electron_barrier_with_HSE06_edges_eV": 0.61, "ceramic_HSE06_gap_on_its_mesh_eV": 4.42, "barrier_range_over_the_middle_atoms_eV": 0.09, "barrier_definition": "The bulk's HSE06 conduction edge, lined up on the electrostatic potential at the slab's middle atoms, less the slab's r²SCAN+rVV10 Fermi level. The range is the span of those atoms' line-ups. That span is between single sites of a thin, relaxed slab, and isn't the mean's error. In 173 test designs the innermost atoms alone moved the mean by at most about 0.25 eV.", "bulk_HSE06_and_r2SCAN_edges_seconds_on_16_CPUs": 89, "crystals": ["ZnWO₄ is indexed in P2/c, with a = 4.657 Å, b = 5.696 Å, c = 4.901 Å, β = 90.5°, as DFT relaxed it. It started from the Crystallography Open Database's entry 1520641, which PET-MAD relaxed first."], "structure_relaxed_by_PET_MAD": {"cell_angstrom": [[-4.863, -4.657, 0.0], [9.879, -9.314, 0.0], [0.0, 0.0, 32.664]], "elements": ["O", "O", "O", "O", "O", "O", "O", "O", "Zn", "Zn", "Zn", "Zn", "W", "W", "W", "W", "O", "O", "O", "O", "O", "O", "O", "O", "O", "O", "O", "O", "O", "O", "O", "O", "W", "W", "W", "W", "Zn", "Zn", "Zn", "Zn", "O", "O", "O", "O", "O", "O", "O", "O", "O", "O", "O", "O", "O", "O", "O", "O", "Zn", "Zn", "Zn", "Zn", "W", "W", "W", "W", "O", "O", "O", "O", "O", "O", "O", "O", "O", "O", "O", "O", "O", "O", "O", "O", "W", "W", "W", "W", "Zn", "Zn", "Zn", "Zn", "O", "O", "O", "O", "O", "O", "O", "O", "Sn", "Sn", "Sn", "Sn", "Sn", "Sn", "Sn", "Sn", "Sn", "Sn", "Sn", "Sn", "Sn", "Sn", "Sn", "Sn", "Sn", "Sn", "Sn", "Sn", "Sn", "Sn", "Sn", "Sn", "Sn", "Sn", "Sn", "Sn", "Sn", "Sn", "Sn", "Sn", "Sn", "Sn", "Sn", "Sn", "Sn", "Sn", "Sn", "Sn"], "positions_angstrom": [[2.861, -8.113, 5.503], [2.823, -3.456, 5.503], [-2.078, -3.456, 5.503], [7.762, -8.113, 5.503], [4.622, -5.847, 5.5], [-0.279, -5.847, 5.5], [-0.317, -1.19, 5.5], [4.66, -10.504, 5.5], [1.31, -9.308, 6.032], [1.272, -4.651, 6.032], [-3.629, -4.651, 6.032], [6.212, -9.308, 6.032], [3.741, -6.977, 6.558], [-1.161, -6.977, 6.558], [-1.199, -2.32, 6.558], [3.779, -11.633, 6.558], [0.347, -8.014, 7.081], [0.309, -3.357, 7.081], [5.286, -12.67, 7.081], [5.248, -8.014, 7.081], [2.23, -5.949, 7.081], [-2.671, -5.949, 7.081], [7.169, -10.606, 7.081], [2.268, -10.606, 7.081], [4.653, -5.97, 8.253], [-0.248, -5.97, 8.253], [-0.286, -1.313, 8.253], [4.691, -10.627, 8.253], [2.818, -7.998, 8.256], [2.78, -3.341, 8.256], [-2.121, -3.341, 8.256], [7.719, -7.998, 8.256], [1.285, -6.988, 8.725], [1.247, -2.331, 8.725], [6.224, -11.645, 8.725], [6.186, -6.988, 8.725], [3.715, -4.659, 9.477], [-1.186, -4.659, 9.477], [8.654, -9.316, 9.477], [3.753, -9.316, 9.477], [2.024, -5.79, 9.826], [-2.878, -5.79, 9.826], [6.963, -10.447, 9.826], [2.062, -10.447, 9.826], [0.541, -8.18, 9.826], [0.503, -3.523, 9.826], [5.481, -12.837, 9.826], [5.442, -8.18, 9.826], [2.985, -8.179, 11.245], [2.96, -3.526, 11.242], [-1.951, -3.526, 11.242], [7.897, -8.182, 11.24], [4.465, -5.79, 11.241], [-0.425, -5.792, 11.243], [-0.474, -1.134, 11.24], [4.511, -10.446, 11.239], [1.299, -9.317, 11.509], [1.269, -4.662, 11.515], [-3.642, -4.659, 11.508], [6.208, -9.321, 11.514], [3.734, -6.988, 12.332], [-1.175, -6.981, 12.331], [-1.206, -2.333, 12.33], [3.764, -11.637, 12.328], [0.37, -8.0, 12.818], [0.329, -3.345, 12.798], [5.308, -12.656, 12.812], [5.266, -8.002, 12.799], [2.192, -5.973, 12.829], [-2.709, -5.974, 12.798], [7.131, -10.632, 12.822], [2.229, -10.631, 12.798], [4.658, -5.963, 13.999], [-0.236, -5.956, 14.011], [-0.282, -1.305, 13.998], [4.702, -10.612, 14.005], [2.791, -8.029, 14.01], [2.757, -3.366, 13.996], [-2.147, -3.373, 14.007], [7.695, -8.024, 13.994], [1.271, -7.004, 14.469], [1.24, -2.333, 14.478], [6.212, -11.659, 14.466], [6.18, -6.992, 14.478], [3.699, -4.67, 15.037], [-1.191, -4.661, 15.088], [8.639, -9.326, 15.042], [3.751, -9.321, 15.084], [2.142, -5.875, 15.615], [-2.765, -5.85, 15.556], [7.076, -10.526, 15.602], [2.175, -10.508, 15.555], [0.405, -8.133, 15.569], [0.382, -3.472, 15.559], [5.345, -12.789, 15.562], [5.319, -8.128, 15.564], [0.88, -8.618, 18.401], [-2.091, -7.674, 18.558], [3.83, -9.56, 18.427], [1.894, -15.126, 18.225], [4.796, -16.046, 18.517], [-0.12, -11.405, 18.517], [-3.035, -10.461, 18.186], [2.874, -12.352, 18.54], [5.848, -13.282, 18.434], [8.801, -14.219, 18.412], [-1.838, -10.846, 21.202], [0.106, -5.276, 21.197], [1.144, -11.784, 21.29], [4.111, -12.73, 21.274], [7.049, -13.662, 21.261], [-0.358, -8.23, 21.244], [6.54, -16.611, 21.304], [2.59, -9.158, 21.222], [0.674, -14.745, 21.197], [3.584, -15.661, 21.259], [0.488, -8.496, 24.23], [-2.46, -7.564, 24.23], [3.436, -9.427, 24.23], [1.521, -15.015, 24.23], [4.47, -15.946, 24.23], [0.268, -11.522, 24.23], [-2.681, -10.591, 24.23], [3.216, -12.454, 24.23], [6.164, -13.385, 24.23], [9.113, -14.317, 24.23], [-1.944, -10.824, 27.164], [-0.029, -5.236, 27.164], [1.005, -11.755, 27.164], [3.953, -12.687, 27.164], [6.901, -13.618, 27.164], [-0.249, -8.263, 27.164], [6.681, -16.645, 27.164], [2.699, -9.194, 27.164], [0.784, -14.782, 27.164], [3.733, -15.714, 27.164]]}, "structure_relaxed_by_DFT": {"cell_angstrom": [[-4.863, -4.657, 0.0], [9.879, -9.314, 0.0], [0.0, 0.0, 32.664]], "elements": ["O", "O", "O", "O", "O", "O", "O", "O", "Zn", "Zn", "Zn", "Zn", "W", "W", "W", "W", "O", "O", "O", "O", "O", "O", "O", "O", "O", "O", "O", "O", "O", "O", "O", "O", "W", "W", "W", "W", "Zn", "Zn", "Zn", "Zn", "O", "O", "O", "O", "O", "O", "O", "O", "O", "O", "O", "O", "O", "O", "O", "O", "Zn", "Zn", "Zn", "Zn", "W", "W", "W", "W", "O", "O", "O", "O", "O", "O", "O", "O", "O", "O", "O", "O", "O", "O", "O", "O", "W", "W", "W", "W", "Zn", "Zn", "Zn", "Zn", "O", "O", "O", "O", "O", "O", "O", "O", "Sn", "Sn", "Sn", "Sn", "Sn", "Sn", "Sn", "Sn", "Sn", "Sn", "Sn", "Sn", "Sn", "Sn", "Sn", "Sn", "Sn", "Sn", "Sn", "Sn", "Sn", "Sn", "Sn", "Sn", "Sn", "Sn", "Sn", "Sn", "Sn", "Sn", "Sn", "Sn", "Sn", "Sn", "Sn", "Sn", "Sn", "Sn", "Sn", "Sn"], "positions_angstrom": [[2.861, -8.113, 5.503], [2.823, -3.456, 5.503], [-2.078, -3.456, 5.503], [7.762, -8.113, 5.503], [4.622, -5.847, 5.5], [-0.279, -5.847, 5.5], [-0.317, -1.19, 5.5], [4.66, -10.504, 5.5], [1.31, -9.308, 6.032], [1.272, -4.651, 6.032], [-3.629, -4.651, 6.032], [6.212, -9.308, 6.032], [3.741, -6.977, 6.558], [-1.161, -6.977, 6.558], [-1.199, -2.32, 6.558], [3.779, -11.633, 6.558], [0.347, -8.014, 7.081], [0.309, -3.357, 7.081], [5.286, -12.67, 7.081], [5.248, -8.014, 7.081], [2.23, -5.949, 7.081], [-2.671, -5.949, 7.081], [7.169, -10.606, 7.081], [2.268, -10.606, 7.081], [4.653, -5.97, 8.253], [-0.248, -5.97, 8.253], [-0.286, -1.313, 8.253], [4.691, -10.627, 8.253], [2.818, -7.998, 8.256], [2.78, -3.341, 8.256], [-2.121, -3.341, 8.256], [7.719, -7.998, 8.256], [1.285, -6.988, 8.725], [1.247, -2.331, 8.725], [6.224, -11.645, 8.725], [6.186, -6.988, 8.725], [3.715, -4.659, 9.477], [-1.186, -4.659, 9.477], [8.654, -9.316, 9.477], [3.753, -9.316, 9.477], [2.024, -5.79, 9.826], [-2.878, -5.79, 9.826], [6.963, -10.447, 9.826], [2.062, -10.447, 9.826], [0.541, -8.18, 9.826], [0.503, -3.523, 9.826], [5.481, -12.837, 9.826], [5.442, -8.18, 9.826], [2.974, -8.188, 11.206], [2.965, -3.523, 11.208], [-1.958, -3.533, 11.208], [7.906, -8.181, 11.211], [4.462, -5.802, 11.203], [-0.41, -5.794, 11.208], [-0.477, -1.146, 11.21], [4.525, -10.45, 11.208], [1.294, -9.324, 11.546], [1.274, -4.661, 11.549], [-3.652, -4.658, 11.544], [6.22, -9.326, 11.545], [3.729, -7.0, 12.308], [-1.164, -6.979, 12.311], [-1.213, -2.345, 12.315], [3.779, -11.637, 12.315], [0.374, -8.006, 12.788], [0.331, -3.347, 12.755], [5.316, -12.659, 12.785], [5.264, -8.014, 12.747], [2.192, -5.982, 12.792], [-2.699, -5.971, 12.749], [7.128, -10.645, 12.788], [2.234, -10.639, 12.752], [4.638, -5.979, 13.941], [-0.23, -5.953, 13.98], [-0.294, -1.303, 13.949], [4.695, -10.617, 13.987], [2.798, -8.045, 13.978], [2.783, -3.35, 13.951], [-2.129, -3.381, 13.99], [7.714, -8.026, 13.952], [1.282, -7.005, 14.444], [1.244, -2.32, 14.426], [6.223, -11.658, 14.46], [6.176, -7.012, 14.423], [3.705, -4.67, 15.004], [-1.166, -4.672, 15.181], [8.645, -9.324, 15.044], [3.74, -9.336, 15.178], [2.155, -5.878, 15.562], [-2.829, -5.827, 15.515], [7.085, -10.524, 15.55], [2.089, -10.504, 15.5], [0.415, -8.137, 15.544], [0.454, -3.466, 15.517], [5.357, -12.795, 15.546], [5.37, -8.143, 15.522], [0.851, -8.588, 18.199], [-2.085, -7.621, 18.436], [3.752, -9.48, 18.058], [1.801, -15.06, 18.418], [4.774, -16.017, 18.442], [-0.068, -11.402, 18.438], [-2.991, -10.427, 18.182], [2.973, -12.335, 18.399], [5.937, -13.289, 18.371], [8.852, -14.208, 18.019], [-1.849, -10.803, 21.11], [0.035, -5.229, 20.891], [1.17, -11.747, 21.159], [4.101, -12.691, 21.149], [7.005, -13.624, 21.184], [-0.338, -8.21, 21.088], [6.526, -16.586, 21.155], [2.635, -9.127, 20.903], [0.679, -14.709, 21.186], [3.582, -15.641, 21.176], [0.494, -8.47, 24.081], [-2.454, -7.539, 24.081], [3.443, -9.402, 24.081], [1.528, -14.99, 24.081], [4.476, -15.921, 24.081], [0.274, -11.497, 24.081], [-2.674, -10.566, 24.081], [3.223, -12.429, 24.081], [6.171, -13.36, 24.081], [9.119, -14.291, 24.081], [-1.937, -10.799, 27.015], [-0.022, -5.21, 27.015], [1.011, -11.73, 27.015], [3.96, -12.662, 27.015], [6.908, -13.593, 27.015], [-0.242, -8.238, 27.015], [6.688, -16.62, 27.015], [2.706, -9.169, 27.015], [0.791, -14.757, 27.015], [3.739, -15.688, 27.015]]}, "run_times": ["search of a film's placings with PET-MAD (136 atoms): 121 s on 16 vCPUs (AMD EPYC).", "r²SCAN+rVV10 relaxation of a slab, 5 runs (40 to 136 atoms): 44 to 756 s each on 16 vCPUs (AMD EPYC, Intel Xeon).", "r²SCAN+rVV10 levels of a slab (136 atoms): 163 s on 16 vCPUs (Intel Xeon)."]}